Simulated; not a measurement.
{"formula": "InF3", "space_group": "R-3c", "property": "an insulator's quasiparticle gap, as photoemission measures it", "method": {"name": "a repeat of G₀W₀, starting from the crystal as relaxed in r²SCAN", "program": "VASP 6.6.1", "settings": {"start": "r²SCAN"}, "as_run": ["G₀W₀ was repeated only on a coarser k-mesh and with the smaller bases, with no estimate of the repeat's own error. The corrections for finer meshes and for the largest basis are our DFT code's in both results, and are unchecked."], "by_quantity": ["band gap, least direct gap: G₀W₀ from r²SCAN"], "the_first_calculation_in_general": "One step of many-body perturbation theory corrects a starting functional's band edges for screened exchange and correlation. Excitons, phonons and spin–orbit coupling, which usually lower absorption edges, are left out. Started from r²SCAN it averaged 0.1 eV above 24 simple solids' measured gaps, and started from HSE06 0.3, scattering by 0.2. From r²SCAN, shallow filled d levels left gaps too narrow, by 1.4 eV in CuCl and 0.5 in ZnO, probably partly because our basis is incomplete. Our DFT code calculates the quasiparticle levels. Our own scripts extrapolate them in plane waves and k-points, interpolate the corrections onto the crystal's denser bands, and for heavy atoms may estimate spin–orbit coupling from its effect in r²SCAN."}, "caution": "Some of these results are doubtful; see the notes after them.", "values": {"band_gap_by_G₀W₀_from_r²SCAN_in_eV": 8.54, "least_direct_gap_by_G₀W₀_from_r²SCAN_in_eV": 8.59, "excess_of_the_least_direct_gap_over_the_band_gap_by_G₀W₀_from_r²SCAN_in_eV": 0.05}, "structure": {"cell": {"a": 5.296, "c": 14.602}, "sites": [["In", "6b", 0, 0, 0], ["F", "18e", 0.3671, 0, 0.25]], "relaxed_in": "r²SCAN", "starting_structure": "a measured one from the Crystallography Open Database"}, "notes_on_the_results": {"notes": ["VASP repeated G₀W₀ from r²SCAN on the ground state's structure, with its own PAW files, on 27 k-points. A band edge lies off that mesh, so the two codes are taken to differ there as they do on it. VASP also repeated the runs that extrapolate the basis, up to a cutoff of 260 eV in the screening, on a coarse mesh. The corrections for finer meshes and higher cutoffs are our DFT code's.", "Band gap by G₀W₀: 8.54 eV with VASP's runs in place of those of our DFT code, against 8.56 from our DFT code alone. The least direct gap is 8.59 eV, against 8.59.", "G₀W₀ was repeated only on a coarser k-mesh and with the smaller bases, with no estimate of the repeat's own error. The corrections for finer meshes and for the largest basis are our DFT code's in both results, and are unchecked."]}, "run_times": {"this_calculation": ["VASP, G₀W₀@r²SCAN quasiparticle energies with their ground state, 4 runs (8 atoms): from 44 s (4 k-points, 304 bands, 100 eV screening cutoff) to 4.8 min (3×3×3 k-mesh, 304 bands, 100 eV screening cutoff) on 16 vCPUs (AMD EPYC), summing to 9.7 min."]}}